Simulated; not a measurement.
{"formula": "TiVNi6", "space_group": "P-6m2", "property": "optical response and colour of a metal", "method": {"name": "r²SCAN", "program": "dft", "known_error": "In our tests on 21 metals, its reflectance near 633 nm missed the measured one by 4 percentage points in the median, but by 19 to 28 in copper, TiN and AuAl₂, and in an earlier test by 38 in VN."}, "notes": ["The spectrum is that of independent particles, without local fields or spin–orbit coupling. The free electrons' damping isn't calculated, but taken as 0.1 eV. The transitions between bands are smeared by 0.1 eV, and their lifetimes, which would smooth peaks and dips, are left out.", "A reflectance is a flat surface's at normal incidence, and the colour is that of its mirror reflection in daylight. They and ε are means over polarisations. The film is free-standing and has that mean ε, and the sunlight is AM1.5G. The sphere is far smaller than the wavelength, and a value for a range is a mean over photon energy.", "These are the figures of the magnetic order that is given, and can change much with that order. The plasma energy and colour can be far off if the moments are false.", "The lowest plasmon is taken as the first energy at which ε₁ rises through zero with an ε₂ under 2, or under 5 if that zero is sharp. The strongest peak of energy loss can lie far higher. Over 8 eV ε₁ often grazes zero, so the plasmon can be many eV wide, and another zero could have counted. Its energy hasn't been tested against measurement.", "The remaining notes are on the crystal's structure and ground state.", "r²SCAN can give a metal moments that are too large, or that the real one lacks, and can choose the wrong order."], "structure": {"cell": {"a": 4.998, "c": 4.119}, "sites": [["Ti", "1a", 0, 0, 0], ["V", "1d", "1/3", "2/3", 0.5], ["Ni", "3j", 0.5012, 0.4988, 0], ["Ni", "3k", 0.8289, 0.1711, 0.5]], "relaxed_in": "r²SCAN", "starting_structure": "a calculated one from the Alexandria database"}, "values": {"unscreened_plasma_energy_of_free_electrons_eV": 2.53, "polarisation_of_plasmon_and_onset": "none, as they are those of the mean ε", "lowest_plasmon_eV": 11.25, "interband_onset_eV": null, "reflectance_percent": {"450 nm": 68, "550 nm": 64, "633 nm": 65, "650 nm": 65}, "permittivity_at_633_nm": {"ε1": -0.99, "ε2": 44}, "interband_ε2": {"0.5 eV": 37, "0.75 eV": 35, "1 eV": 56, "1.25 eV": 52, "1.5 eV": 50, "2 eV": 41, "3 eV": 22, "5 eV": 7.8}, "plasmonic_quality_−ε1/ε2_at_633_nm": 0.02, "colour_CIELAB": {"L*": 84, "a*": 1, "b*": -2, "C*": 3}, "sunlight_absorbed_by_an_opaque_piece_percent": 35, "daylight_through_a_10_nm_film_percent": 10, "width_of_hyperbolic_range_eV": 0.0, "absorption_of_a_small_sphere_in_water_um2_per_um3": {"400 to 700 nm": 7.9, "700 to 1350 nm": 2.3}, "mean_interband_ε2_from_800_to_2500_nm": 47}, "ground_state": {"method": "r²SCAN", "program": "dft", "energy_above_hull_meV_per_atom": 20, "magnetic_order": "ferromagnetic"}, "notes_on_the_results": {"notes": ["The free electrons' plasma energy is 2.53 eV (2.5 across c and 2.6 along c). The mean ε₁ first rises through zero at 0.29 eV, but with an ε₂ of 60 that is too damped to count as a plasmon. The lowest zero that is sharp, or has little loss, is the plasmon at 11.25 eV.", "Up to 8 eV, the mean ε₂ of the transitions between bands has local peaks of 57 at 1.1 eV and 4.3 at 7.3 eV. It is already over 1 at 0.3 eV, the lowest energy that is looked at, so no onset is given. A clear window, in which it stays under 1 just above the plasmon, is looked for only where the plasmon lies under 5 eV.", "At 633 nm, by axis, ε is −2.2 + 49i across c and 1.5 + 32i along c. Depending on the polarisation, it reflects 68% across c and 60% along c, a contrast of 8 points.", "The absorption of a small sphere of it in water has no strong, clear peak between 0.5 and 5 eV, but rises to 63 μm² per μm³ by 5 eV. The sphere's plasmon needs ε₁ near −3.5 and a small ε₂.", "From 1.62 eV to 1.88 eV, ε₁ is negative for one polarisation and positive for another, and that is the widest of several such stretches. But to count as hyperbolic it has to be larger in size than ε₂ in both, and no such range is 0.05 eV wide. Within that stretch it comes nearest at 1.76 eV, where ε is 9.9 + 55i across c and −3.2 + 37i along c."]}, "run_times": {"this_property": ["r²SCAN single point with independent-particle optics (8 atoms, 1,200 k-points, 138 bands, k·p interpolation between the k-points, spin-polarised): 5.7 min on 4 vCPUs (AMD EPYC)."]}}